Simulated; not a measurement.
{"formula": "LaRhS", "space_group": "P-6m2", "property": "band gap", "method": {"name": "HSE06, without phonons or spin–orbit coupling", "program": "dft", "known_error": "In our tests HSE06 closed several narrow gaps, of up to 0.3 eV, and an optical one of 0.75 eV. A zero can also be false where the real crystal has a lower symmetry."}, "notes": ["The calculation keeps the crystal's symmetry, so it could miss a gap that needs orbitals or charges to order, or atoms to pair."], "values": {"band_gap_eV": 0.0}, "structure": {"cell": {"a": 4.228, "c": 3.849}, "sites": [["La", "1a", 0, 0, 0], ["Rh", "1d", "1/3", "2/3", 0.5], ["S", "1f", "2/3", "1/3", 0.5]], "relaxed_in": "r²SCAN", "starting_structure": "a calculated one from the Alexandria database"}, "ground_state": {"method": "r²SCAN", "program": "dft", "energy_above_hull_meV_per_atom": 112, "band_gap_eV": 0.0, "magnetic_order": "none"}, "notes_on_the_results": {"notes": ["The valence and conduction bands overlap, by at least 0.59 eV.", "The remaining notes are on the crystal's structure and ground state.", "The crystal's relaxation began in space group P3m1 with 3 atoms in the primitive cell, and ended within 0.03 Å of the higher symmetry of space group P-6m2."]}, "run_times": {"this_property": ["HSE06 single point with band energies (3 atoms, 336 k-points, bands at 7 k-points): 10 s on 16 vCPUs (AMD EPYC).", "HSE06 single point (3 atoms, 336 k-points): 8 s on 16 vCPUs (AMD EPYC).", "Together these used 4.8 vCPU-minutes."]}}